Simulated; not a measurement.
{"material": "amorphous SiO₂/largely crystalline HfO₂ with an oxide layer of 50% Ca and 50% Mg, at 10.9×10¹⁴ cations/cm²", "family": "thinner and thicker dipole layers between amorphous silica and largely crystalline hafnia", "design": {"dopant": "Ca", "codopant": "Mg", "share": 50, "cations": 12}, "added_cations_1e14_per_cm2": {"Ca": 5.44, "Mg": 5.44}, "method": "Learned potentials made this structure. NEP89 quenched the two films, and PET-MAD relaxed them, and then, with every mass set to 25 u, melted the middle of the stack at 5000 K, held it at 3200 K for 4.5 ps, cooled it to 1400 K in 9 ps and then to 100 K, and relaxed it. r²SCAN at 500 eV (PAW, Γ point, dipole correction) then relaxed it for up to 12 steps, towards 0.12 eV/Å. Atoms tagged 0 stayed where the potentials put them, and those tagged 2 moved as one body. The undoped stacks' and crystalline oxides' values were calculated beforehand in the DFT code, with the same PAW files. A threshold shift is the vacuum step of a blank, which is the same stack with a layer of HfO₂, less this stack's. The blank's layer has as many cations as this one. What HSE06 adds to the blank is taken from a blank with eight. No cell was tested for whether bonds still join the silica to the hafnia.", "check_against_measurements": "At this dose the method failed its check. With La, Al and Y, mean shifts from the blank were 0.37 V off, where predicting no shift gives 0.29, though the three came out in the measured order. From the stack with no layer, which wasn't the check's zero, they were 0.20 V off. The measured values were interpolated or scaled from other doses, and the other elements and quantities are unchecked at this one. No measured shift was compared for Ca. Measured with Mg alone, in other stacks: −0.2 V (Ritzenthaler et al., ICICDT 2015) and −0.5 V (Sato et al., VLSI Symposium 2008), both at unknown doses.", "limits": "There is no silicon channel, gate metal or fixed charge, and the layer was put at the interface by hand. The potentials have no explicit long-range electrostatics. PET-MAD's energies favour large dipoles more than r²SCAN's do, so it probably exaggerates differences between layers. The slab's free faces can set its gap. The melt's height is fixed by an assumed volume for each oxide, which the added thickness mostly repeats.", "note": "This is one small glass. Its step scatters from glass to glass by 0.6 to 1.2 V, depending on the layer, so only the mean of many is a prediction. A state's shares are as the DFT code divides it among the atoms, and another division would give other shares.", "zero_of_the_shifts": "The blank only adds HfO₂ to HfO₂, which should shift nothing, yet its vacuum step lies 0.41 ± 0.05 V from that of the stack with no layer, for an unknown cause. So the zero of these shifts is unsure by about that much, and those from the blank were mostly more negative than the measured ones.", "threshold_shift_of_all_cells_V": {"mean": -1.0, "standard_error": 0.08, "cells": 127, "mean_from_the_stack_with_no_layer": -0.579}, "r2SCAN": {"vacuum_step_hafnia_less_silica_eV": -1.034, "slab_gap_eV": 4.253, "highest_filled_state_shares": {"O": 0.95, "Si": 0.03, "Hf": 0.0, "Mg": 0.0, "Ca": 0.01}, "lowest_empty_state_shares": {"O": 0.55, "Si": 0.04, "Hf": 0.29, "Mg": 0.05, "Ca": 0.07}, "threshold_shift_V": -0.722, "largest_force_left_eV_per_angstrom": 0.085, "dopants": {"Ca": {"effective_coordination_number": 5.05, "oxygen_bond_angstrom": 2.367, "share_of_its_oxygens_on_Si": 0.67, "share_of_its_oxygens_on_Hf": 0.4}, "Mg": {"effective_coordination_number": 4.39, "oxygen_bond_angstrom": 2.017, "share_of_its_oxygens_on_Si": 0.61, "share_of_its_oxygens_on_Hf": 0.48}}, "Si_O_Si_bridges": 39, "oxygens_on_one_Si": 18, "O_O_bonds": 0}, "structure_from_the_learned_potentials": {"cell_angstrom": [10.5, 10.5, 29.0], "elements": "O O O O O O O O O Si O O Si Si O Si Si Si O O O O O O O Si O O O O O Si O O O O O O O O O O Si Si Si O Si O O O Si O O O Si Si O O Si Si Si O Si O Si Si O O Si O Si Si O Hf O O Hf Hf Hf O O Hf Hf O O O O Hf O O O O Hf Hf Hf Hf Hf O O O O Hf Hf O O O Hf O Hf O O O Hf Hf O O Hf O O Hf O Hf O O O Hf Hf O O O O O O Hf O O O O O O O O O O Mg O O Mg O O Mg O Mg O Ca O Ca O Mg Ca Mg Ca O O O O Ca Ca", "tags": "011011101101010001010010001001110010000111001101111111010001000001001111211122121221111211221111112221122222122211212222221212211111221222121111111111111111111111111111", "positions_angstrom": [[2.528, 2.356, 7.688], [2.922, 7.81, 10.821], [9.637, 0.541, 10.37], [9.384, 2.866, 5.415], [7.452, 4.4, 11.93], [9.019, 5.104, 9.716], [0.614, 1.418, 12.452], [5.701, 1.542, 8.073], [5.337, 1.707, 10.76], [2.502, 8.538, 9.467], [9.777, 0.232, 5.685], [1.3, 5.488, 14.017], [1.121, 2.605, 8.462], [10.499, 1.779, 10.99], [4.651, 5.591, 5.145], [5.046, 5.304, 8.299], [5.757, 1.38, 6.46], [10.113, 9.638, 9.645], [10.267, 6.33, 7.5], [9.615, 3.105, 11.135], [6.161, 8.542, 7.803], [0.676, 4.146, 8.305], [2.804, 9.915, 13.797], [8.3, 8.687, 6.133], [2.06, 7.514, 8.286], [2.782, 2.344, 6.069], [5.649, 6.397, 11.628], [6.246, 7.569, 5.36], [6.214, 5.723, 7.268], [9.544, 8.475, 10.645], [1.231, 9.581, 9.611], [0.26, 6.664, 14.412], [2.756, 3.814, 5.381], [6.211, 10.37, 5.986], [7.446, 2.858, 9.716], [10.495, 1.789, 7.62], [9.468, 9.701, 8.139], [2.093, 6.323, 5.976], [4.251, 1.66, 5.847], [3.842, 9.206, 8.821], [1.241, 2.13, 9.996], [5.813, 8.885, 10.517], [6.706, 8.83, 6.306], [8.045, 3.649, 6.001], [4.175, 9.708, 14.661], [6.509, 5.829, 14.066], [3.29, 5.213, 5.964], [8.174, 9.176, 12.826], [3.314, 4.047, 13.162], [4.818, 6.69, 9.136], [6.877, 5.909, 12.462], [5.212, 4.036, 9.313], [10.035, 2.701, 14.593], [10.448, 7.758, 13.126], [1.117, 7.121, 7.015], [8.312, 3.906, 10.609], [1.428, 1.684, 5.42], [7.371, 4.934, 5.173], [9.78, 4.975, 8.267], [2.964, 5.436, 13.94], [6.162, 5.963, 5.662], [6.855, 2.518, 6.025], [9.676, 9.382, 6.568], [8.59, 4.231, 7.441], [10.389, 1.69, 5.989], [5.228, 8.369, 9.121], [3.717, 4.89, 7.494], [0.492, 8.458, 6.323], [9.87, 1.401, 13.641], [8.299, 6.665, 12.2], [5.842, 2.468, 9.467], [9.095, 8.056, 12.181], [3.626, 9.128, 23.855], [5.503, 6.626, 15.809], [0.196, 2.765, 20.032], [7.0, 8.068, 16.05], [1.878, 2.727, 23.425], [1.878, 7.976, 23.422], [0.243, 4.151, 18.595], [7.129, 6.687, 23.791], [3.594, 5.458, 20.129], [3.627, 5.312, 22.324], [5.378, 7.975, 23.423], [1.653, 0.321, 18.196], [1.814, 5.599, 18.099], [4.553, 6.194, 17.796], [7.103, 5.955, 20.042], [0.131, 0.062, 22.324], [1.74, 8.217, 18.061], [9.216, 2.881, 18.008], [0.125, 3.878, 23.848], [5.376, 9.442, 22.035], [1.986, 1.625, 19.692], [3.58, 4.3, 18.425], [5.209, 6.913, 19.657], [0.19, 9.468, 18.636], [7.337, 3.913, 17.795], [7.316, 0.111, 15.97], [0.128, 6.688, 23.791], [3.629, 1.438, 23.797], [1.878, 4.191, 22.033], [7.225, 9.572, 17.691], [5.446, 1.662, 19.671], [8.88, 9.446, 22.031], [1.88, 1.465, 21.843], [8.881, 6.717, 21.837], [8.878, 2.725, 23.418], [0.128, 9.13, 23.849], [8.876, 1.587, 19.735], [7.125, 3.876, 23.844], [5.374, 1.463, 21.837], [7.129, 1.436, 23.788], [8.984, 6.728, 19.693], [1.909, 6.96, 19.708], [5.378, 6.714, 21.839], [3.582, 5.645, 15.474], [5.376, 2.726, 23.418], [8.877, 4.195, 22.03], [8.883, 1.466, 21.835], [0.127, 5.311, 22.323], [1.88, 6.713, 21.839], [7.128, 0.06, 22.322], [0.098, 0.236, 20.226], [3.628, 3.879, 23.85], [4.502, 0.778, 15.076], [7.127, 5.312, 22.322], [3.628, 0.061, 22.328], [0.132, 5.49, 20.173], [5.635, 0.538, 17.985], [5.938, 8.434, 18.691], [3.571, 8.025, 19.961], [1.928, 3.086, 18.096], [1.88, 9.44, 22.031], [8.879, 7.978, 23.419], [7.18, 0.347, 20.184], [3.627, 6.686, 23.794], [0.128, 1.437, 23.794], [5.375, 4.193, 22.028], [3.688, 0.384, 20.149], [7.128, 9.128, 23.848], [7.206, 2.849, 19.615], [9.002, 0.178, 18.17], [9.09, 5.416, 18.105], [0.131, 8.018, 20.045], [1.039, 9.262, 14.169], [10.238, 0.116, 14.575], [7.334, 2.884, 16.116], [8.481, 6.746, 16.607], [9.419, 6.053, 15.04], [5.307, 3.314, 17.895], [5.895, 1.504, 16.241], [8.832, 8.121, 18.146], [7.196, 9.35, 14.489], [6.872, 5.553, 16.731], [8.288, 4.039, 14.326], [1.034, 7.702, 15.394], [3.683, 5.562, 11.128], [3.714, 2.842, 19.849], [4.582, 8.095, 12.073], [9.195, 1.424, 16.268], [2.455, 7.027, 16.592], [3.17, 1.789, 13.246], [8.398, 1.43, 12.993], [4.102, 8.554, 15.894], [3.492, 6.698, 13.113], [5.369, 9.192, 13.636], [7.03, 0.23, 11.49], [3.714, 9.564, 18.251]]}, "structure_after_r2SCAN": {"cell_angstrom": [10.5, 10.5, 29.0], "elements": "O O O O O O O O O Si O O Si Si O Si Si Si O O O O O O O Si O O O O O Si O O O O O O O O O O Si Si Si O Si O O O Si O O O Si Si O O Si Si Si O Si O Si Si O O Si O Si Si O Hf O O Hf Hf Hf O O Hf Hf O O O O Hf O O O O Hf Hf Hf Hf Hf O O O O Hf Hf O O O Hf O Hf O O O Hf Hf O O Hf O O Hf O Hf O O O Hf Hf O O O O O O Hf O O O O O O O O O O Mg O O Mg O O Mg O Mg O Ca O Ca O Mg Ca Mg Ca O O O O Ca Ca", "tags": "011011101101010001010010001001110010000111001101111111010001000001001111211122121221111211221111112221122222122211212222221212211111221222121111111111111111111111111111", "positions_angstrom": [[2.528, 2.356, 7.688], [2.94, 7.828, 10.801], [9.659, 0.532, 10.338], [9.384, 2.866, 5.415], [7.471, 4.34, 11.858], [9.028, 5.114, 9.708], [0.707, 1.371, 12.368], [5.701, 1.542, 8.073], [5.398, 1.7, 10.753], [2.514, 8.551, 9.448], [9.777, 0.232, 5.685], [1.371, 5.404, 13.879], [1.121, 2.605, 8.462], [10.529, 1.762, 10.949], [4.651, 5.591, 5.145], [5.046, 5.304, 8.299], [5.757, 1.38, 6.46], [10.142, 9.637, 9.616], [10.267, 6.33, 7.5], [9.669, 3.107, 11.083], [6.161, 8.542, 7.803], [0.676, 4.146, 8.305], [2.872, 9.844, 13.678], [8.3, 8.687, 6.133], [2.06, 7.514, 8.286], [2.782, 2.344, 6.069], [5.659, 6.331, 11.514], [6.246, 7.569, 5.36], [6.214, 5.723, 7.268], [9.581, 8.431, 10.548], [1.259, 9.61, 9.585], [0.314, 6.574, 14.24], [2.756, 3.814, 5.381], [6.211, 10.37, 5.986], [7.488, 2.832, 9.653], [10.495, 1.789, 7.62], [9.468, 9.701, 8.139], [2.093, 6.323, 5.976], [4.251, 1.66, 5.847], [3.847, 9.216, 8.793], [1.281, 2.12, 9.977], [5.82, 8.872, 10.492], [6.706, 8.83, 6.306], [8.045, 3.649, 6.001], [4.243, 9.645, 14.541], [6.535, 5.751, 13.944], [3.29, 5.213, 5.964], [8.255, 9.138, 12.736], [3.377, 3.978, 13.033], [4.79, 6.698, 9.105], [6.886, 5.849, 12.35], [5.243, 4.029, 9.296], [10.16, 2.635, 14.482], [10.504, 7.654, 12.955], [1.117, 7.121, 7.015], [8.347, 3.873, 10.552], [1.428, 1.684, 5.42], [7.371, 4.934, 5.173], [9.78, 4.975, 8.267], [3.036, 5.346, 13.838], [6.162, 5.963, 5.662], [6.855, 2.518, 6.025], [9.676, 9.382, 6.568], [8.59, 4.231, 7.441], [10.389, 1.69, 5.989], [5.219, 8.363, 9.103], [3.717, 4.89, 7.494], [0.492, 8.458, 6.323], [9.973, 1.336, 13.542], [8.284, 6.634, 12.067], [5.874, 2.463, 9.453], [9.126, 7.995, 12.068], [3.821, 9.006, 23.619], [5.608, 6.535, 15.692], [0.386, 2.668, 19.81], [7.081, 7.981, 15.908], [2.072, 2.605, 23.189], [2.072, 7.854, 23.186], [0.425, 4.044, 18.368], [7.324, 6.565, 23.555], [3.778, 5.343, 19.901], [3.821, 5.19, 22.088], [5.572, 7.853, 23.187], [1.817, 0.221, 17.966], [1.986, 5.504, 17.876], [4.728, 6.092, 17.607], [7.293, 5.811, 19.801], [0.325, -0.06, 22.088], [1.912, 8.122, 17.862], [9.376, 2.795, 17.817], [0.32, 3.756, 23.612], [5.57, 9.32, 21.799], [2.159, 1.515, 19.456], [3.742, 4.195, 18.19], [5.391, 6.795, 19.462], [0.358, 9.361, 18.424], [7.508, 3.835, 17.62], [7.432, 0.033, 15.832], [0.323, 6.566, 23.555], [3.823, 1.316, 23.561], [2.072, 4.069, 21.797], [7.375, 9.516, 17.567], [5.599, 1.581, 19.464], [9.074, 9.324, 21.795], [2.074, 1.343, 21.607], [9.075, 6.595, 21.601], [9.072, 2.603, 23.182], [0.323, 9.007, 23.613], [9.06, 1.493, 19.519], [7.319, 3.754, 23.608], [5.568, 1.341, 21.601], [7.323, 1.314, 23.552], [9.172, 6.621, 19.462], [2.09, 6.856, 19.49], [5.572, 6.592, 21.603], [3.657, 5.522, 15.364], [5.57, 2.604, 23.182], [9.071, 4.072, 21.794], [9.077, 1.344, 21.599], [0.321, 5.189, 22.087], [2.074, 6.591, 21.603], [7.322, -0.062, 22.086], [0.292, 0.134, 19.998], [3.822, 3.757, 23.614], [4.562, 0.706, 14.976], [7.321, 5.189, 22.086], [3.822, -0.061, 22.092], [0.317, 5.38, 19.94], [5.762, 0.44, 17.806], [6.117, 8.324, 18.524], [3.752, 7.908, 19.752], [2.102, 2.978, 17.858], [2.075, 9.318, 21.795], [9.073, 7.856, 23.183], [7.377, 0.211, 19.928], [3.822, 6.564, 23.558], [0.322, 1.315, 23.558], [5.569, 4.071, 21.792], [3.861, 0.282, 19.926], [7.322, 9.005, 23.612], [7.374, 2.734, 19.421], [9.186, 0.085, 17.968], [9.284, 5.332, 17.867], [0.307, 7.914, 19.83], [1.108, 9.168, 14.002], [10.329, 0.03, 14.443], [7.475, 2.799, 15.949], [8.59, 6.67, 16.416], [9.459, 5.955, 14.816], [5.477, 3.215, 17.696], [6.002, 1.442, 16.089], [8.988, 8.034, 17.948], [7.263, 9.259, 14.382], [7.015, 5.46, 16.561], [8.364, 3.924, 14.151], [1.056, 7.617, 15.239], [3.652, 5.551, 11.06], [3.873, 2.746, 19.623], [4.624, 8.047, 12.013], [9.295, 1.336, 16.111], [2.538, 6.96, 16.384], [3.181, 1.726, 13.211], [8.506, 1.407, 12.888], [4.173, 8.462, 15.736], [3.554, 6.636, 13.048], [5.448, 9.163, 13.516], [7.045, 0.197, 11.462], [3.884, 9.446, 18.056]]}, "run_times": ["melt and quench of 2 cells with the learned potential PET-MAD, 64 runs (168 atoms): 3,122 to 6,261 s each on 4 vCPUs (AMD EPYC, Intel Xeon).", "r²SCAN relaxation, 127 runs (168 atoms): 114 to 1,164 s each on 16 vCPUs (AMD EPYC, Intel Xeon).", "HSE06 single point, 4 runs (168 atoms): 612 to 856 s each on 16 vCPUs (AMD EPYC, Intel Xeon)."]}